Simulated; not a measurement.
{"reaction": "Nb(OtBu)5 → Nb(OH)(OtBu)4 + Me2C=CH2", "what": "Loss of an alkene from OtBu in pentakis(tert-butoxo)niobium, in the gas", "ligands": {"OtBu": "tert-butoxo", "OH": "hydroxo"}, "about": "Each species is calculated as one uncharged molecule in vacuum, in its lowest form found, whatever its form in a real solid, liquid or vapour. Molecules are chosen to fill series, and some have never been made.", "series": ["Loss of an alkene from OtBu in M(OtBu)5, in the gas", "Loss of an alkene from X in NbX5, in the gas"], "method": {"program": "The DFT code, in Gaussian basis sets, with all electrons and scalar relativity (X2C).", "structures": "Shapes, conformers and spins were searched with the learned potential OrbMol-v2. The lowest few of each spin were then relaxed in PBE0-D3(BJ), which also gave the harmonic vibrations. That used x2c-TZVPPall on C and H, and the energies' basis on other atoms.", "energies": "Single points on those structures, each with a search for lower electronic states, in x2c-TZVPPall (quadruple zeta from K on) with added diffuse functions, and with no counterpoise correction. Open shells are unrestricted, and so is a singlet where that lowers it. Each species has the spin that is lowest in ωB97M-V, which is the main method. ωB97M(2) is a double hybrid.", "thermal_terms": "An ideal gas at 1 bar, of rigid rotors with PBE0-D3(BJ)'s unscaled harmonic vibrations. The entropy of modes under about 100 cm⁻¹ is damped by Grimme's formula. Only one conformer counts, so entropies and free energies of floppy molecules are rough. All the methods share these terms, and the spin–orbit shift.", "charges_and_bond_orders": "Intrinsic charges and spin populations come from the DFT code's own form of intrinsic atomic orbitals, and bond orders are Wiberg–Mayer indices in similar orbitals.", "spin_orbit_coupling": "Its shift is that of self-consistent two-component PBE0, in a triple-zeta basis with spin–orbit core potentials on heavy atoms. A light degenerate radical has its first-order lowering instead, and a free F, Cl or Br atom has its hydride's shift plus that lowering (an atom's from the DFT code's built-in PBE atom)."}, "check_against_measurements": "This kind of step is unchecked, as the check had no such case. On 16 measured enthalpies of reductive elimination (of H2, CH4, SiH4 or a halogen, mostly from groups 13 and 14), ωB97M-V is off by a mean of 11 kJ/mol (3.7%), and passes the marks that were set beforehand.", "check_of_the_search": "Of 139 random reactions that were searched again, with 2.5 times the effort and other random starts, 0 of 263 species and 2 of 32 saddles came out over 4 kJ/mol lower. The largest fall in a barrier was 41 kJ/mol (13%). The reaction enthalpies moved by a mean of 0.1 kJ/mol (0.04%). That leaves out 1 whose repeat hadn't ended.", "products_less_reactants": {"enthalpy_at_298_K_kJ_per_mol": {"ωB97M-V": 62.9, "PBE0-D3(BJ)": 65.0, "r²SCAN-D4": 58.1, "ωB97M(2)": 62.7}, "agreement": "The 4 values agree on its sign. They span 7 kJ/mol, or 11% of ωB97M-V's.", "its_parts_kJ_per_mol": {"ωB97M-V electronic energy": 71.4, "spin–orbit shift": 0.0, "PBE0-D3(BJ) zero-point energy": -9.7, "heating to 298 K": 1.2}, "PBE0-D3(BJ)_entropy_at_298_K_J_per_mol_K": 196, "ωB97M-V_Gibbs_energy_at_1_bar_kJ_per_mol": {"298 K": 5, "500 K": -37, "700 K": -78}, "D3(BJ)_dispersion's_part_of_PBE0's_value_kJ_per_mol": 33.3}, "barrier": {"path": "One step, in the reactant's spin, in which a hydrogen moves from the alkyl group's second carbon to the ligand's donor atom, whose bond to that group breaks. No other mechanism was searched, and one may be faster.", "search": "It's the lowest found in 48 tries with the learned potential OrbMol-v2, refined in ωB97M-V. It was followed downhill to both sides in ωB97M-V too.", "check_against_measurements": "This kind of step is unchecked, as the check had no such case. A check on 9 measured activation energies (of β-hydride elimination from alkyls of B, Al and Ga, and of the decay of SiH4, Si2H6 and GeH4) missed its marks, as only 5 gave a saddle in PBE0. With ωB97M-V added for such saddles, 9 of the same cases give one, and ωB97M-V is off by a mean of 10 kJ/mol (6.3%), and most on Si2H6, whose saddle lies under its products. Its changes between like molecules are 83% off, and too few are clear for a verdict.", "notes": ["PBE0-D3(BJ) gave no saddle here that could be followed down to both sides, so for this barrier the structures and vibrations of the saddle and the reactants are ωB97M-V's."], "from_the_separate_reactants_to_the_saddle_without_tunnelling": {"enthalpy_at_298_K_kJ_per_mol": {"ωB97M-V": 197.3, "PBE0-D3(BJ)": 200.2, "r²SCAN-D4": 185.0, "ωB97M(2)": 200.5}, "agreement": "The 4 values agree on its sign. They span 16 kJ/mol, or 8% of ωB97M-V's.", "its_parts_kJ_per_mol": {"ωB97M-V electronic energy": 214.8, "spin–orbit shift": 0.0, "ωB97M-V zero-point energy": -18.3, "heating to 298 K": 0.9}, "ωB97M-V_entropy_at_298_K_J_per_mol_K": 12, "ωB97M-V_Gibbs_energy_at_1_bar_kJ_per_mol": {"298 K": 194, "500 K": 191, "700 K": 189}, "D3(BJ)_dispersion's_part_of_PBE0's_value_kJ_per_mol": -5.7}, "saddle_in_ωB97M-V_with_PBE0's_charges_and_orders": {"imaginary_wavenumber_cm⁻¹": 363, "breaking": [{"bond": "C–H", "length_Å": 1.156, "order": 0.66}, {"bond": "O–C", "length_Å": 2.718, "order": 0.04}], "forming": [{"bond": "O–H", "length_Å": 1.724, "order": 0.12}], "moving_hydrogen's_intrinsic_charge_e": 0.31, "centre's_intrinsic_charge_e": 1.74, "atoms_Å": "Nb 0.000 0.000 0.000; C -3.581 -0.916 -0.612; C -3.335 -1.725 0.585; C -2.663 -3.007 0.403; C -3.620 -1.219 1.884; O -0.956 -0.639 1.322; H -3.816 0.119 -0.384; H -2.717 -0.979 -1.281; H -4.430 -1.381 -1.129; H -1.663 -2.724 0.023; H -3.128 -3.566 -0.411; H -2.587 -3.599 1.309; H -4.303 -0.378 1.930; H -2.545 -0.805 1.970; H -3.731 -1.958 2.671; C 0.851 3.954 1.147; C 0.310 2.653 1.733; C -1.212 2.721 1.858; C 0.926 2.400 3.107; O 0.694 1.598 0.876; H 0.613 4.804 1.788; H 0.419 4.133 0.162; H 1.935 3.892 1.039; H -1.668 2.849 0.877; H -1.508 3.552 2.500; H -1.588 1.793 2.292; H 0.574 1.445 3.500; H 0.652 3.189 3.809; H 2.014 2.365 3.032; C 2.934 -0.699 2.016; C 3.098 -0.527 0.510; C 3.709 0.831 0.176; C 3.978 -1.642 -0.049; O 1.827 -0.631 -0.113; H 2.476 -1.666 2.231; H 3.901 -0.653 2.521; H 2.293 0.085 2.414; H 3.063 1.628 0.538; H 3.813 0.932 -0.906; H 4.697 0.931 0.629; H 4.986 -1.578 0.364; H 4.044 -1.564 -1.135; H 3.566 -2.620 0.203; C 0.801 -3.555 -1.309; C 0.146 -2.460 -2.152; C 1.190 -1.809 -3.059; C -0.963 -3.063 -3.015; O -0.436 -1.498 -1.298; H 0.052 -4.064 -0.697; H 1.286 -4.303 -1.940; H 1.542 -3.110 -0.650; H 1.957 -1.328 -2.456; H 0.719 -1.059 -3.697; H 1.661 -2.553 -3.704; H -1.460 -2.282 -3.592; H -0.562 -3.804 -3.709; H -1.709 -3.557 -2.389; C -1.781 3.178 -2.086; C -1.083 1.833 -2.260; C -1.750 1.036 -3.377; C 0.400 2.045 -2.568; O -1.221 1.104 -1.055; H -1.300 3.758 -1.299; H -2.825 3.021 -1.808; H -1.751 3.756 -3.011; H -1.640 1.536 -4.341; H -2.816 0.921 -3.170; H -1.302 0.044 -3.439; H 0.882 2.579 -1.748; H 0.903 1.083 -2.696; H 0.536 2.617 -3.486"}}, "rates": {"method": "Transition-state theory for this one path, with no tunnelling or recrossing. It's capped where the step or its reverse would outrun the collisions of hard spheres 5 Å across. It's the forward rate alone, in the high-pressure limit, so a small molecule at a reactor's pressure can be far slower, and a surface far faster. The rates aren't checked against measurements, and an error of 10 kJ/mol changes one 8-fold at 300 °C. The methods share their entropies, whose error can be tenfold too, and isn't in the spread.", "200 °C": {"log10_of_the_rate_per_s": {"ωB97M-V": -8.2, "PBE0-D3(BJ)": -8.5, "r²SCAN-D4": -6.8, "ωB97M(2)": -8.5}, "spread_across_methods_in_powers_of_ten": 1.7, "in_ωB97M-V": {"set_by": "the saddle", "ΔH_kJ_per_mol": 198, "log10_of_the_prefactor_of_exp(−ΔH/RT)_per_s": 13.6}}, "300 °C": {"log10_of_the_rate_per_s": {"ωB97M-V": -4.3, "PBE0-D3(BJ)": -4.5, "r²SCAN-D4": -3.2, "ωB97M(2)": -4.6}, "spread_across_methods_in_powers_of_ten": 1.4, "in_ωB97M-V": {"set_by": "the saddle", "ΔH_kJ_per_mol": 198, "log10_of_the_prefactor_of_exp(−ΔH/RT)_per_s": 13.7}}, "400 °C": {"log10_of_the_rate_per_s": {"ωB97M-V": -1.5, "PBE0-D3(BJ)": -1.8, "r²SCAN-D4": -0.6, "ωB97M(2)": -1.8}, "spread_across_methods_in_powers_of_ten": 1.2, "in_ωB97M-V": {"set_by": "the saddle", "ΔH_kJ_per_mol": 198, "log10_of_the_prefactor_of_exp(−ΔH/RT)_per_s": 13.8}}}, "species": [{"species": "Nb(OtBu)5", "name": "pentakis(tert-butoxo)niobium", "formula": "C20H45NbO5", "spin": "singlet", "starts_relaxed": {"by the learned potential": 56, "by DFT, until clearly higher": 3}, "in_PBE0-D3(BJ)": {"bonds_to_the_centre": [{"ligand": "OtBu", "count": 2, "distances_Å": {"Nb–O": 1.916}, "bond_order": 0.86, "relaxed_force_constant_N_per_m": 287, "ligand's_intrinsic_charge_e": -0.38}, {"ligand": "OtBu", "count": 2, "distances_Å": {"Nb–O": 1.884}, "bond_order": 0.96, "relaxed_force_constant_N_per_m": 329, "ligand's_intrinsic_charge_e": -0.34}, {"ligand": "OtBu", "count": 1, "distances_Å": {"Nb–O": 1.901}, "bond_order": 0.92, "relaxed_force_constant_N_per_m": 303, "ligand's_intrinsic_charge_e": -0.36}], "angles_degrees": {"O–Nb–O": [87, 89, 90, 91, 93, 113, 120, 126, 175]}, "centre's_charge_e": {"intrinsic": 1.79, "Bader": 2.89}, "dipole_moment_D": 0.82, "highest_filled_level_eV": -7.06, "orbital_gap_eV": 6.26, "zero_point_energy_kJ_per_mol": 1650.7, "entropy_at_298_K_J_per_mol_K": 892, "strongest_harmonic_infrared_bands_[cm⁻¹,km/mol]": [[1008, 918], [1020, 655], [1210, 512], [1220, 398], [3135, 450]], "atoms_Å": "Nb 0.000 0.000 0.000; C -0.993 3.424 -0.799; C -1.819 2.644 0.216; C -1.946 3.435 1.511; C -3.196 2.329 -0.353; O -1.167 1.433 0.505; H -0.883 2.845 -1.718; H 0.000 3.624 -0.395; H -1.470 4.376 -1.041; H -0.957 3.628 1.930; H -2.443 4.391 1.337; H -2.527 2.873 2.245; H -3.800 1.788 0.377; H -3.724 3.246 -0.624; H -3.096 1.709 -1.244; C 3.810 0.516 0.417; C 2.793 1.391 -0.296; C 2.796 1.115 -1.793; C 3.067 2.862 -0.021; O 1.506 1.108 0.233; H 3.600 -0.535 0.222; H 4.820 0.739 0.069; H 3.766 0.687 1.493; H 3.767 1.361 -2.226; H 2.584 0.063 -1.985; H 2.034 1.720 -2.288; H 2.335 3.487 -0.534; H 4.064 3.139 -0.369; H 3.003 3.062 1.050; C -1.275 -2.272 3.367; C -1.391 -0.916 2.686; C -0.754 0.164 3.547; C -2.851 -0.599 2.400; O -0.688 -1.009 1.457; H -1.676 -3.055 2.721; H -0.232 -2.505 3.587; H -1.833 -2.279 4.306; H -1.255 0.233 4.515; H 0.299 -0.070 3.722; H -0.818 1.131 3.050; H -3.285 -1.374 1.766; H -2.932 0.356 1.887; H -3.423 -0.552 3.330; C 2.080 -2.942 1.231; C 1.526 -2.853 -0.186; C 2.619 -3.164 -1.200; C 0.360 -3.823 -0.345; O 1.058 -1.548 -0.420; H 2.428 -3.954 1.446; H 2.918 -2.256 1.360; H 1.304 -2.676 1.947; H 2.233 -3.090 -2.218; H 3.008 -4.174 -1.052; H 3.446 -2.460 -1.097; H -0.439 -3.554 0.347; H -0.032 -3.788 -1.363; H 0.676 -4.847 -0.136; C -0.102 -1.369 -3.581; C -1.221 -0.604 -2.891; C -2.333 -1.542 -2.447; C -1.765 0.478 -3.812; O -0.698 0.040 -1.747; H -0.478 -1.878 -4.471; H 0.323 -2.107 -2.905; H 0.692 -0.684 -3.882; H -1.940 -2.300 -1.767; H -3.112 -0.982 -1.927; H -2.782 -2.048 -3.304; H -2.564 1.035 -3.323; H -0.970 1.178 -4.079; H -2.161 0.039 -4.729"}}, {"species": "Nb(OH)(OtBu)4", "name": "tetrakis(tert-butoxo)(hydroxo)niobium", "formula": "C16H37NbO5", "spin": "singlet", "starts_relaxed": {"by the learned potential": 48, "by DFT, until clearly higher": 2}, "in_PBE0-D3(BJ)": {"bonds_to_the_centre": [{"ligand": "OH", "count": 1, "distances_Å": {"Nb–O": 1.954}, "bond_order": 0.84, "relaxed_force_constant_N_per_m": 292, "ligand's_intrinsic_charge_e": -0.44}, {"ligand": "OtBu", "count": 1, "distances_Å": {"Nb–O": 1.911}, "bond_order": 0.88, "relaxed_force_constant_N_per_m": 307, "ligand's_intrinsic_charge_e": -0.37}, {"ligand": "OtBu", "count": 3, "distances_Å": {"Nb–O": 1.878}, "bond_order": 0.96, "relaxed_force_constant_N_per_m": 343, "ligand's_intrinsic_charge_e": -0.34}], "angles_degrees": {"O–Nb–O": [84, 86, 90, 93, 94, 116, 122, 123, 170]}, "centre's_charge_e": {"intrinsic": 1.8, "Bader": 2.88}, "dipole_moment_D": 1.5, "highest_filled_level_eV": -7.36, "orbital_gap_eV": 6.58, "zero_point_energy_kJ_per_mol": 1357.7, "entropy_at_298_K_J_per_mol_K": 798, "strongest_harmonic_infrared_bands_[cm⁻¹,km/mol]": [[1014, 565], [1029, 1053], [1210, 387], [1220, 437], [3135, 323]], "atoms_Å": "Nb 0.000 0.000 0.000; O -0.617 1.803 -0.429; H -1.550 1.839 -0.644; C -2.593 -2.083 -1.993; C -2.912 -0.847 -1.163; C -4.100 -1.109 -0.248; C -3.204 0.340 -2.073; O -1.791 -0.557 -0.367; H -2.370 -2.927 -1.338; H -3.437 -2.350 -2.631; H -1.718 -1.901 -2.618; H -4.992 -1.346 -0.831; H -3.892 -1.949 0.417; H -4.312 -0.230 0.363; H -3.465 1.224 -1.486; H -2.334 0.571 -2.691; H -4.046 0.123 -2.733; C -1.105 -2.732 2.229; C -0.751 -1.351 2.757; C -2.001 -0.552 3.088; C 0.160 -1.455 3.970; O -0.018 -0.658 1.759; H -1.662 -3.300 2.977; H -1.714 -2.646 1.329; H -0.197 -3.284 1.982; H -2.628 -0.451 2.203; H -1.727 0.445 3.439; H -2.579 -1.047 3.871; H -0.340 -1.983 4.784; H 1.072 -1.995 3.712; H 0.437 -0.459 4.319; C 2.629 -2.344 -0.606; C 1.820 -1.836 -1.791; C 1.353 -2.995 -2.657; C 2.624 -0.841 -2.612; O 0.651 -1.189 -1.311; H 3.523 -2.870 -0.947; H 2.934 -1.513 0.030; H 2.028 -3.036 -0.012; H 2.206 -3.546 -3.059; H 0.754 -2.627 -3.492; H 0.740 -3.681 -2.070; H 3.519 -1.314 -3.022; H 2.928 -0.001 -1.989; H 2.022 -0.461 -3.439; C 2.490 2.838 -0.800; C 2.507 1.964 0.447; C 1.978 2.735 1.649; C 3.907 1.435 0.723; O 1.664 0.853 0.241; H 2.872 2.286 -1.660; H 3.117 3.720 -0.654; H 1.470 3.155 -1.015; H 1.952 2.086 2.527; H 2.615 3.594 1.868; H 0.966 3.088 1.446; H 3.899 0.783 1.598; H 4.599 2.259 0.909; H 4.276 0.863 -0.131"}}, {"species": "Me2C=CH2", "name": "isobutene", "formula": "C4H8", "smiles": "C=C(C)C", "spin": "singlet"}], "run_times": ["search over shapes, conformers and spins, with the learned potential OrbMol-v2, 3 runs (12 to 71 atoms): 18 to 2,179 s each on 4 vCPUs (AMD EPYC, Intel Xeon).", "PBE0-D3(BJ) relaxations and vibrations, in the DFT code (71 atoms): 152 s on one H200.", "single points in four functionals, with PBE0's charges and bond orders, in the DFT code, 3 runs (71 atoms): 47 to 49 s each on one H200.", "PBE0-D3(BJ) relaxations and vibrations, in the DFT code (59 atoms): 1,872 s on 32 vCPUs (Intel Xeon).", "single points in four functionals, with PBE0's charges and bond orders, in the DFT code (59 atoms): 532 s on 32 vCPUs (Intel Xeon).", "PBE0-D3(BJ) relaxations and vibrations, in the DFT code (12 atoms): 16 s on 4 vCPUs (AMD EPYC).", "single points in four functionals, with PBE0's charges and bond orders, in the DFT code (12 atoms): 53 s on 4 vCPUs (AMD EPYC).", "PBE0 single points without and with spin–orbit coupling, in the DFT code, 3 runs (71 atoms): 68 to 96 s each on 32 vCPUs (AMD EPYC).", "PBE0 single points without and with spin–orbit coupling, in the DFT code (59 atoms): 91 s on 16 vCPUs (AMD EPYC).", "PBE0 single points without and with spin–orbit coupling, in the DFT code (12 atoms): 4 s on 4 vCPUs (AMD EPYC).", "search for the saddle point, with the learned potential OrbMol-v2 (71 atoms): 8,484 s on 4 vCPUs (AMD EPYC).", "PBE0-D3(BJ) saddle search and vibrations, in the DFT code (71 atoms): 320 s on one H200.", "ωB97M-V saddle search, relaxations and vibrations, in the DFT code (71 atoms): 459 s on one H200."]}